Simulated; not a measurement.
{"formula": "PbMoO4", "space_group": "I4_1/a", "property": "the elastic constants, and the bulk, shear and Young's moduli", "method": {"name": "small strains, starting from the crystal as relaxed in RPBE", "program": "our DFT code", "run_in": "RPBE", "as_run": ["Our DFT code strained the relaxed crystal, in RPBE."], "by_quantity": ["elastic constant C₁₁, elastic constant C₁₂, elastic constant C₁₃, elastic constant C₃₃, elastic constant C₄₄, elastic constant C₆₆: RPBE; from a calculation that gave no moduli"], "in_general": "The cell is strained slightly along each independent direction, its atoms are relaxed, and the elastic constants are read from the stresses, in the ground state's own method and magnetic order. The moduli are Hill's means for a dense polycrystal at 0 K. They say how a perfect crystal gives at first, and nothing of when it yields or breaks. Our DFT code, VASP or ABINIT gives the forces and stresses, and our own scripts fit the constants to them. Outside our DFT code they also relax the atoms, and they correct VASP's stress for its cutoff."}, "notes": ["Our DFT code strained the relaxed crystal, in RPBE."], "structure": {"origin_choice": 2, "cell": {"a": 5.58, "c": 12.624}, "sites": [["Pb", "4a", 0, 0.25, 0.125], ["Mo", "4b", 0, 0.25, 0.625], ["O", "16f", 0.1297, 0.0153, 0.7031]], "relaxed_in": "RPBE", "starting_structure": "a measured one from the Crystallography Open Database"}, "values": {"bulk_modulus_in_GPa": null, "shear_modulus_in_GPa": null, "Young's_modulus_in_GPa": null}, "notes_on_the_results": {"notes": ["Elastic constants in GPa (atoms relaxed under strains of about 1%, x along a and y in the plane of a and b): C₁₁ = 72.8, C₁₂ = 55.0, C₁₃ = 39.1, C₃₃ = 66.7, C₄₄ = 15.0, C₆₆ = 21.2, C₁₆ = −13.2.", "Hill's mean would give a bulk modulus of 52.7 GPa and a shear modulus of 8.9 GPa. Those may be far off, and don't count as results, since a strain in the proportions ε₁ = 1, ε₂ = −1, ε₆ = 1.3 costs too little to tell whether the crystal is mechanically stable."]}, "run_times": {"this_calculation": ["Our DFT code, RPBE relaxation in a fixed cell for the elastic constants, 4 runs (12 atoms, 128 k-points): from 31 s to 47 s (both of those: 7 steps) on 16 vCPUs, summing to 2.6 min.", "Our DFT code, RPBE relaxation in a fixed cell for the elastic constants (12 atoms, 128 k-points, 1 step): 5 s on 4 vCPUs (Intel Xeon).", "Together these used 42 vCPU-minutes."]}}